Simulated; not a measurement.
{"film": "amorphous In–Mg–Zn oxide (In:Mg:Zn = 3:1:2)", "defect": "one added H", "series": "Added H atoms in amorphous In–Mg–Zn oxide (In:Mg:Zn = 3:1:2), from site to site", "method": "Plane-wave PAW DFT in our DFT code, at the one k-point (¼, ¼, ¼) and at the film's own fixed lattice. r²SCAN found the structures, with the middle of a smooth cutoff at 330 eV in the searches and then at 540 eV. HSE06, DD-PBE0 and HISS are single points at those structures, at 510 eV. DD-PBE0 has 1/ε∞ = 0.265 of exact exchange, by the film's calculated ε∞, and HISS is a double range-separated hybrid. An even number of electrons was relaxed without spin, and then tested for a lower magnetic state in r²SCAN, but in the hybrids only at saddles with a narrow gap. \"HSE06, relaxed\" is no single point, but has each structure converged again in HSE06. At each charge DFT relaxed starting structures about the site, and for a full shell that stayed there a learned potential proposed more. The lowest form at the site was taken, which needn't be the lowest in the cell. Where hops were searched, it then settled, step by step, into any lower minimum that it reaches with its electrons kept, either over less than 0.2 eV or, if that minimum is no hop away, by a way no higher than its lowest hop. Values are for the settled form unless they say otherwise. H was searched throughout one sphere, of radius 3.5 Å about an O, so its forms lie at different places. At +1 it's a hydroxyl. At −1 it was searched as H⁻ on metal, and separately as a hydroxyl beside two electrons that metals trap within 4.2 Å of the H, and a level takes the lower of those in each method unless it says otherwise. That second search mostly began by drawing two metals together as the O between them made way, or by making room for a lone pair on any Sn, Sb or Ge. It had no learned potential, hops or settling, so how fast its form arises is unknown, and charge 0 wasn't started from it. A hop moves an O or H by over 1.5 Å to another site, or changes what an H is bonded to. It keeps any trapped electrons at every minimum and saddle on its way, and in r²SCAN has a barrier back of at least 0.15 eV. Its barrier is r²SCAN's highest saddle over the start, with no zero-point energy or correction for images. Where it has several, those within 0.1 eV of that one were tested too, and some lower ones, as where its prefactor is large. Its rate adds the waiting time over any of them that lengthens the wait by a quarter or more in some method. An untested one may still be the slowest. A rate is along that one way, and counts no time in any minimum but the start. A hop's end may fall further. A single hop may be undone, so these aren't the activation energies of diffusion. Climbing-image nudged elastic bands (NEBs) ran towards the likeliest neighbouring minima. A saddle was sought at each hump, and any that converged was relaxed down both sides, until saddles, or NEBs with no hump, joined the two ends, or a few rounds had run. The lowest hops found are given, with each sort of end in turn. Rates are from harmonic transition-state theory with quantum modes and no thermal expansion, times Skodje and Truhlar's tunnelling factor for a parabolic barrier. A prefactor is one saddle's rate divided by exp(−barrier/kT), so it includes the zero-point energy, which the barrier leaves out. Every method's rate has r²SCAN's prefactor, in which any other mode within 15 cm⁻¹ of zero counts as 15. The modes are the whole cell's, at the lower cutoff. Structures and charges are r²SCAN's. A metal counts as bonded to O and to H within 2.65 and 2.45 Å for In, 2.65 and 2.45 Å for Mg and 2.5 and 2.25 Å for Zn. A bond to O is broken or made if it passes that by 0.15 Å on both sides. Coordinates are in Å from the O, the vacant site, the H or the middle of two H.", "film's_making": "The film is modelled by 6 cubic and periodic cells of 162 atoms, with no surface and no hydrogen of their own. They're fully oxidised (In at +3, Mg at +2, Zn at +2), so no cation dopes them, and they have no carriers. A learned potential cooled each from a melt, at 30 K/ps from 1,900 to 700 K, at no pressure. Its cations began mixed at random, and cells so small can't show whether they would separate. 1 more of this film's cells was dropped for beginning to crystallise. r²SCAN relaxed the cells to zero pressure, though a cube keeps a shear stress, mostly of 1 to 2 GPa, and aged them: it put a vacancy (neutral, and +2) or a proton at each O, or a hydride beside each metal atom, relaxed, undid that and relaxed again, and kept forms that were over 0.04 eV lower with no O–O or metal–metal bond. A wider search can still find lower ones. A sputtered or ALD film isn't made so, and its structure may differ.", "known_errors": "A random sample of defects was repeated, across some tens of amorphous oxides of In or Sn with various other cations. At the same structures, 55 r²SCAN barriers differed in VASP by 0.04 eV (root mean square; 5% of their mean). Against the RPA at the same structures, 227 barriers differed by 14% of their mean in r²SCAN, 8% in HSE06, 7% in DD-PBE0 and 18% in HISS (root mean squares). On average r²SCAN's were 7% lower, and HISS's 7% higher. The following tests are of the same methods in amorphous In–Ga–Zn oxides, and not in this film. At 34 sites r²SCAN's search was repeated with twice the effort and another seed. Of their 50 lowest barriers, 37 stayed within 0.05 eV. The rest moved by a median of 24%, and three several-fold, mostly as the defect began in another form. At the full cutoff and with opposite finite differences, 12 hops' r²SCAN prefactors moved by 0.08 of a decade (root mean square; 20%), but the harmonic approximation itself wasn't tested. Converged again in cells eight times as large, in r²SCAN at the lower cutoff, 61 barriers moved by 0.10 eV (root mean square; 12% of their mean), and most where the defect rearranges the film widely. Nine more had saddles whose filled level lay over r²SCAN's conduction edge or within 0.3 eV of it, and at least four of those ionised. Even with their electrons kept at the defect, the nine fell by 25% on average (17% in HSE06 at those structures), and two by over 75%. ", "lab_check": "Nothing that this method gives for defects in this film has been checked against measurements. Against six measured amorphous oxides with Sn or Mg, HSE06's gaps were on average 31% too narrow, and HISS's and DD-PBE0's 12 and 15% off (root mean squares). What follows is of the same method in oxides of In, Ga and Zn alone. We found no measurement of single hops in a film, or of H⁻'s, so only H⁺'s long-range diffusion was tested. For H⁺ in crystalline In₂O₃, HSE06's diffusivity at 450 °C was 6 times the measured one, within our bar of 30 times, but its activation energy was 44% (0.21 eV) too high, which misses our bar of 25%. In amorphous InGaZnO₄, HSE06's diffusivity (a geometric mean of eight cells) was off from four measured ones by a factor of 12 (from the logarithms' root mean square), within the bar of 30, being about 12 times too low at 100 °C and 19 times too high at 400. Its activation energy was 54% (0.44 eV) over the slope through those four, which misses the bar of 25%, and the other methods' were 46 to 68% over. The search was widened after the first comparison, in which HSE06 had a factor of 14 and 61%. The four are from one study, by way of a later paper's figure, of films rich in H whose ratio we took to be 1:1:1, and don't lie on one line: deuterium's slope up to 200 °C is 0.89 eV, and H's from 300 °C is 1.29. In crystalline ZnO, where we set no bar as measured slopes disagree, HSE06's diffusivity at 300 °C was about 85 times two measured ones, which traps may lower. Models of films' anneals and transistors' drift that were built on like calculations have missed their tests against measurements.", "cell": {"atoms": "In36 Mg12 Zn24 O90", "side_Å": 12.83, "film's_density_g/cm³": 5.93}, "site": "cell 6, site 120, an O that was chosen at random, apart from its cell's others", "charges": [{"charge": "+1", "start": {"hydrogen_is": "a hydroxyl", "hydrogen": [{"nearest_O_Å": 0.984, "next_O_Å": 1.84, "between_those_O_Å": 2.79, "nearest_O's_metals": "Mg at 2.06 Å (5 O), In at 2.20 Å (5 O), In at 2.29 Å (5 O)", "Bader_charge_e": 0.62}]}, "search": "14 relaxations at neighbouring places, 18 NEBs and 28 saddles", "hops": [{"hop": "the proton moves to another O", "saddles_on_the_way": 1, "H_moves_Å": [1.38], "film's_change": {"furthest_move": "O by 0.67 Å", "move_over_0.5_Å": "1 O, 1 Zn and 2 In", "bonds_broken": "2 In–O", "bonds_made": "3 In–O and 1 Zn–O"}, "saddle": {"its_unstable_mode_moves_most": "H", "hydrogen": [{"nearest_O_Å": 1.19, "next_O_Å": 1.27, "between_those_O_Å": 2.4, "nearest_O's_metals": "Mg at 2.09 Å (5 O), In at 2.13 Å (5 O), In at 2.32 Å (5 O)", "Bader_charge_e": 0.61}], "atoms_within_3.5_Å_of_the_moving_H_xyz": "H 0.00 0.00 0.00; O 0.10 1.17 0.16; O 0.43 -1.17 -0.26; Mg 1.89 0.39 -0.61; O -2.08 -0.54 -1.54; O 2.41 -0.01 1.29; In -1.00 -2.47 -0.95; O -2.45 0.09 1.44; In 1.55 -1.91 1.50; In 1.46 1.70 1.96; In -2.79 1.10 -0.32; Zn -1.19 0.69 -2.78; In 0.27 3.09 -0.76; O 0.11 -1.28 3.04; O 0.22 1.99 -2.71; O 2.52 -0.17 -2.35", "imaginary_wavenumber_cm⁻¹": 936}, "end": {"hydrogen_is": "a hydroxyl", "hydrogen": [{"nearest_O_Å": 0.984, "next_O_Å": 1.85, "between_those_O_Å": 2.65, "nearest_O's_metals": "In at 2.09 Å (5 O), Mg at 2.20 Å (5 O), In at 2.27 Å (6 O)", "Bader_charge_e": 0.6}]}, "end_over_the_start_eV": {"r²SCAN": 0.07, "HSE06": 0.04, "DD-PBE0": 0.04, "HISS": 0.0, "HSE06, relaxed": 0.04}, "barrier_eV": {"r²SCAN": 0.35, "HSE06": 0.31, "DD-PBE0": 0.32, "HISS": 0.31, "HSE06, relaxed": 0.31}, "barrier's_range_across_methods": {"eV": 0.04, "percent_of_their_mean": 12}, "zero-point_change_eV": -0.06, "rates": {"100 °C": {"prefactor_THz": 7.0, "log10_of_the_rate_per_second": {"r²SCAN": 8.1, "HSE06": 8.6, "DD-PBE0": 8.6, "HISS": 8.6, "HSE06, relaxed": 8.7}, "range_in_decades": 0.5, "H's_rate_over_D's": 4.4}, "250 °C": {"prefactor_THz": 2.6, "log10_of_the_rate_per_second": {"r²SCAN": 9.1, "HSE06": 9.4, "DD-PBE0": 9.4, "HISS": 9.4, "HSE06, relaxed": 9.4}, "range_in_decades": 0.4, "H's_rate_over_D's": 2.8}, "400 °C": {"prefactor_THz": 1.5, "log10_of_the_rate_per_second": {"r²SCAN": 9.6, "HSE06": 9.9, "DD-PBE0": 9.8, "HISS": 9.9, "HSE06, relaxed": 9.9}, "range_in_decades": 0.3, "H's_rate_over_D's": 2.3}}}, {"hop": "the proton moves to another O", "saddles_on_the_way": 1, "H_moves_Å": [1.66], "film's_change": {"furthest_move": "In by 0.64 Å", "move_over_0.5_Å": "1 In", "bonds_made": "1 In–O"}, "saddle": {"its_unstable_mode_moves_most": "H", "hydrogen": [{"nearest_O_Å": 1.135, "next_O_Å": 1.37, "between_those_O_Å": 2.48, "nearest_O's_metals": "Mg at 2.03 Å (4 O), In at 2.13 Å (5 O), In at 2.16 Å (5 O)", "Bader_charge_e": 0.63}], "atoms_within_3.5_Å_of_the_moving_H_xyz": "H 0.00 0.00 0.00; O -1.02 -0.29 0.40; O 1.04 0.67 -0.60; In -1.82 0.69 -1.36; Mg -1.77 1.12 1.66; O -1.02 -1.03 -2.44; In 2.53 1.11 1.04; In -2.16 -2.09 0.40; O 1.30 -1.81 2.06; O -2.22 2.17 0.09; Mg 2.66 -0.13 -1.65; O 1.88 -2.01 -1.70; In 1.29 2.59 -1.53; Zn 0.58 -0.31 3.21", "imaginary_wavenumber_cm⁻¹": 661}, "end": {"hydrogen_is": "a hydroxyl", "hydrogen": [{"nearest_O_Å": 0.983, "next_O_Å": 2.0, "between_those_O_Å": 2.93, "nearest_O's_metals": "Mg at 2.02 Å (4 O), In at 2.12 Å (5 O), In at 2.23 Å (6 O)", "Bader_charge_e": 0.62}]}, "end_over_the_start_eV": {"r²SCAN": 0.22, "HSE06": 0.29, "DD-PBE0": 0.29, "HISS": 0.32, "HSE06, relaxed": 0.28}, "barrier_eV": {"r²SCAN": 0.43, "HSE06": 0.52, "DD-PBE0": 0.54, "HISS": 0.68, "HSE06, relaxed": 0.52}, "barrier's_range_across_methods": {"eV": 0.25, "percent_of_their_mean": 46}, "zero-point_change_eV": -0.15, "rates": {"100 °C": {"prefactor_THz": 1900.0, "log10_of_the_rate_per_second": {"r²SCAN": 9.4, "HSE06": 8.3, "DD-PBE0": 8.0, "HISS": 6.1, "HSE06, relaxed": 8.2}, "range_in_decades": 3.3, "H's_rate_over_D's": 3.3}, "250 °C": {"prefactor_THz": 590.0, "log10_of_the_rate_per_second": {"r²SCAN": 10.6, "HSE06": 9.8, "DD-PBE0": 9.6, "HISS": 8.2, "HSE06, relaxed": 9.8}, "range_in_decades": 2.4, "H's_rate_over_D's": 2.4}, "400 °C": {"prefactor_THz": 330.0, "log10_of_the_rate_per_second": {"r²SCAN": 11.3, "HSE06": 10.6, "DD-PBE0": 10.5, "HISS": 9.4, "HSE06, relaxed": 10.6}, "range_in_decades": 1.8, "H's_rate_over_D's": 2.0}}}, {"hop": "the proton moves to another O", "saddles_on_the_way": 1, "H_moves_Å": [3.1], "film's_change": {"furthest_move": "In by 0.84 Å", "move_over_0.5_Å": "2 In and 3 O", "bonds_broken": "4 In–O", "bonds_made": "2 In–O and 2 Zn–O"}, "saddle": {"its_unstable_mode_moves_most": "H", "hydrogen": [{"nearest_O_Å": 0.975, "next_O_Å": 1.91, "between_those_O_Å": 2.68, "nearest_O's_metals": "Mg at 2.10 Å (5 O), In at 2.11 Å (5 O)", "Bader_charge_e": 0.56}], "atoms_within_3.5_Å_of_the_moving_H_xyz": "H 0.00 0.00 0.00; O 0.17 0.25 0.93; O 0.36 0.85 -1.67; Mg 1.99 -0.72 0.52; Zn -1.16 -0.33 -1.87; In 0.53 2.29 0.52; O -1.85 -1.59 -0.44; In -2.51 0.06 0.82; O 1.02 -2.56 0.48; O -2.63 0.95 -1.11; O 2.78 -1.25 -1.23; O -0.06 -1.57 -3.06; In 1.75 -0.30 -2.95; O 3.37 0.83 0.40", "imaginary_wavenumber_cm⁻¹": 204}, "end": {"hydrogen_is": "a hydroxyl", "hydrogen": [{"nearest_O_Å": 0.992, "next_O_Å": 1.71, "between_those_O_Å": 2.69, "nearest_O's_metals": "Zn at 1.98 Å (4 O), Zn at 2.01 Å (4 O), In at 2.24 Å (6 O)", "Bader_charge_e": 0.59}]}, "end_over_the_start_eV": {"r²SCAN": 0.16, "HSE06": 0.14, "DD-PBE0": 0.14, "HISS": 0.15, "HSE06, relaxed": 0.15}, "barrier_eV": {"r²SCAN": 0.71, "HSE06": 0.69, "DD-PBE0": 0.69, "HISS": 0.68, "HSE06, relaxed": 0.69}, "barrier's_range_across_methods": {"eV": 0.03, "percent_of_their_mean": 5}, "zero-point_change_eV": 0.02, "rates": {"100 °C": {"prefactor_THz": 1.9, "log10_of_the_rate_per_second": {"r²SCAN": 2.7, "HSE06": 3.0, "DD-PBE0": 3.0, "HISS": 3.2, "HSE06, relaxed": 3.0}, "range_in_decades": 0.4, "H's_rate_over_D's": 1.1}, "250 °C": {"prefactor_THz": 2.2, "log10_of_the_rate_per_second": {"r²SCAN": 5.5, "HSE06": 5.7, "DD-PBE0": 5.7, "HISS": 5.8, "HSE06, relaxed": 5.7}, "range_in_decades": 0.3, "H's_rate_over_D's": 1.1}, "400 °C": {"prefactor_THz": 2.4, "log10_of_the_rate_per_second": {"r²SCAN": 7.1, "HSE06": 7.2, "DD-PBE0": 7.2, "HISS": 7.3, "HSE06, relaxed": 7.2}, "range_in_decades": 0.2, "H's_rate_over_D's": 1.1}}}]}, {"charge": "−1", "start": {"hydrogen_is": "H on metal", "hydrogen": [{"nearest_O_Å": 2.523, "its_metals": "Zn at 1.64 Å (3 O), In at 1.86 Å (5 O)", "Bader_charge_e": -0.42}]}, "search": "22 relaxations at neighbouring places, 13 NEBs and 20 saddles", "ionising": "It can give electrons to the conduction band, as it becomes a hydroxyl. In r²SCAN the lowest such way found has its top 0.84 eV over the start. That is only an upper bound, and has no rate, since the band lies well over its true edge at this k-point.", "hops": [{"hop": "H moves among the metals", "saddles_on_the_way": 2, "H_moves_Å": [2.84], "film's_change": {"furthest_move": "O by 1.25 Å", "move_over_0.5_Å": "3 O and 1 Zn", "bonds_broken": "4 In–O and 3 Zn–O", "bonds_made": "3 In–O and 2 Zn–O"}, "saddle": {"its_unstable_mode_moves_most": "H", "hydrogen": [{"nearest_O_Å": 2.335, "its_metals": "In at 1.98 Å (5 O), Zn at 2.06 Å (4 O)", "Bader_charge_e": -0.48}], "atoms_within_3.5_Å_of_the_moving_H_xyz": "H 0.00 0.00 0.00; In -1.49 0.65 1.13; Zn 1.88 -0.17 0.83; O 0.69 1.17 1.90; O 1.09 0.69 -2.03; O -1.99 -1.36 0.45; Mg 0.17 2.27 -1.20; O 0.17 -2.40 -0.94; Zn 1.63 -1.19 -1.76; In -1.59 -1.41 -1.64; In -0.39 -2.52 1.26; O -1.15 2.64 0.26; O 1.26 -1.55 2.25; O -2.12 0.49 -2.36; O 3.03 -1.49 -0.42", "imaginary_wavenumber_cm⁻¹": 194}, "end": {"hydrogen_is": "H on metal", "hydrogen": [{"nearest_O_Å": 2.379, "its_metals": "In at 1.87 Å (5 O), Mg at 2.12 Å (4 O), In at 2.12 Å (5 O)", "Bader_charge_e": -0.52}]}, "end_over_the_start_eV": {"r²SCAN": 0.15, "HSE06": 0.27, "DD-PBE0": 0.29, "HISS": 0.42, "HSE06, relaxed": 0.28}, "barrier_eV": {"r²SCAN": 0.39, "HSE06": 0.5, "DD-PBE0": 0.52, "HISS": 0.71, "HSE06, relaxed": 0.51}, "barrier's_range_across_methods": {"eV": 0.32, "percent_of_their_mean": 61}, "zero-point_change_eV": -0.11, "other_saddles_that_slow_it": [{"over_r²SCAN's_highest_eV": {"r²SCAN": -0.06, "HSE06": -0.05, "DD-PBE0": -0.05, "HISS": -0.07}, "imaginary_wavenumber_cm⁻¹": 93, "zero-point_change_eV": -0.06, "prefactor_THz": {"100 °C": 250.0, "250 °C": 200.0, "400 °C": 190.0}}], "rates": {"100 °C": {"prefactor_THz": 1400.0, "log10_of_the_rate_per_second": {"r²SCAN": 9.7, "HSE06": 8.0, "DD-PBE0": 7.7, "HISS": 5.4, "HSE06, relaxed": 7.9}, "range_in_decades": 4.3, "H's_rate_over_D's": 1.3}, "250 °C": {"prefactor_THz": 810.0, "log10_of_the_rate_per_second": {"r²SCAN": 10.9, "HSE06": 9.7, "DD-PBE0": 9.5, "HISS": 7.8, "HSE06, relaxed": 9.6}, "range_in_decades": 3.1, "H's_rate_over_D's": 1.2}, "400 °C": {"prefactor_THz": 630.0, "log10_of_the_rate_per_second": {"r²SCAN": 11.6, "HSE06": 10.6, "DD-PBE0": 10.5, "HISS": 9.2, "HSE06, relaxed": 10.6}, "range_in_decades": 2.4, "H's_rate_over_D's": 1.1}}, "notes": ["Its rates, and H's over D's (in r²SCAN), count the other saddle given too, while the barrier and the prefactor beside them are those of r²SCAN's highest alone. A height over it is from single points at both saddles, as the search left them, with spin tested only at a narrow gap. Relaxed HSE06 takes HSE06's."]}, {"hop": "H moves among the metals", "saddles_on_the_way": 2, "H_moves_Å": [4.68], "film's_change": {"furthest_move": "O by 1.18 Å", "move_over_0.5_Å": "7 O, 3 Zn and 1 In", "bonds_broken": "4 In–O and 6 Zn–O", "bonds_made": "4 In–O, 1 Mg–O and 2 Zn–O"}, "saddle": {"its_unstable_mode_moves_most": "H", "hydrogen": [{"nearest_O_Å": 2.112, "its_metals": "Zn at 1.61 Å (4 O), Zn at 2.11 Å (4 O)", "Bader_charge_e": -0.4}], "atoms_within_3.5_Å_of_the_moving_H_xyz": "H 0.00 0.00 0.00; Zn -0.12 -0.82 1.38; Zn -0.43 -1.70 -1.17; O -1.35 0.08 -1.63; Zn 0.45 0.75 -2.16; Zn 1.27 1.90 0.68; O 1.56 0.20 1.87; O 1.02 -2.26 0.08; O -0.61 2.56 0.25; O 2.18 0.09 -1.70; Mg -2.12 1.71 -0.77; O -1.73 0.46 2.21; In 2.72 -0.91 0.15", "imaginary_wavenumber_cm⁻¹": 127}, "end": {"hydrogen_is": "H on metal", "hydrogen": [{"nearest_O_Å": 2.286, "its_metals": "Zn at 1.56 Å (3 O), Zn at 1.74 Å (3 O)", "Bader_charge_e": -0.43}]}, "end_over_the_start_eV": {"r²SCAN": 0.16, "HSE06": 0.27, "DD-PBE0": 0.29, "HISS": 0.36, "HSE06, relaxed": 0.28}, "barrier_eV": {"r²SCAN": 0.78, "HSE06": 0.92, "DD-PBE0": 0.94, "HISS": 1.14, "HSE06, relaxed": 0.91}, "barrier's_range_across_methods": {"eV": 0.36, "percent_of_their_mean": 39}, "zero-point_change_eV": -0.09, "rates": {"100 °C": {"prefactor_THz": 1100.0, "log10_of_the_rate_per_second": {"HSE06": 2.6, "DD-PBE0": 2.3, "HISS": -0.4, "HSE06, relaxed": 2.8}, "range_in_decades": 3.2, "H's_rate_over_D's": 1.2}, "250 °C": {"prefactor_THz": 790.0, "log10_of_the_rate_per_second": {"HSE06": 6.0, "DD-PBE0": 5.8, "HISS": 3.9, "HSE06, relaxed": 6.2}, "range_in_decades": 2.3, "H's_rate_over_D's": 1.1}, "400 °C": {"prefactor_THz": 680.0, "log10_of_the_rate_per_second": {"HSE06": 8.0, "DD-PBE0": 7.8, "HISS": 6.3, "HSE06, relaxed": 8.0}, "range_in_decades": 1.8, "H's_rate_over_D's": 1.1}}, "notes": ["At the saddle, in r²SCAN, the highest filled level lies over the conduction edge or within 0.3 eV of it, so in a larger cell the band may take its electrons."]}]}], "note_on_the_runs": "A run of rough relaxations has up to four, with the time of all and the steps of the longest.", "run_times": ["rough r²SCAN relaxations of a search, in our DFT code, 10 runs (163 atoms): 425 to 1,375 s each on 4 vCPUs (AMD EPYC, Intel Xeon).", "rough r²SCAN bands, with their saddles and descents, in our DFT code, 31 runs (163 atoms): 826 to 6,886 s each on 4 vCPUs (AMD EPYC, AMD EPYC 9755, Intel Xeon).", "r²SCAN saddle search and single point, in our DFT code, 6 runs (163 atoms): 187 to 288 s each on 8 vCPUs (AMD EPYC, Intel Xeon).", "single points in HSE06, DD-PBE0, HISS, with the search for lower states, in our DFT code, 10 runs (163 atoms): 38 to 150 s each on one H100.", "HSE06 saddle search and single point, in our DFT code, 5 runs (163 atoms): 30 to 41 s each on one H100.", "r²SCAN relaxation and single point, in our DFT code, 5 runs (163 atoms): 152 to 299 s each on 8 vCPUs (AMD EPYC, Intel Xeon).", "HSE06 relaxation and single point, in our DFT code, 5 runs (163 atoms): 22 to 30 s each on one H100.", "the whole cell's rough r²SCAN force constants, by finite differences, in our DFT code, 8 runs (163 atoms): 187 to 322 s each on one H100.", "single points in r²SCAN, HSE06, DD-PBE0, HISS, with the search for lower states, in our DFT code, 2 runs (163 atoms): 43 to 56 s each on one H100."]}